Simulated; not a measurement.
{"formula": "Ti5NbC4", "space_group": "C2/m", "property": "plasma frequency and Fermi velocity", "method": {"name": "r²SCAN", "program": "The DFT code and BoltzTraP2 26.3.1", "known_error": "In our tests on 28 metals, its plasma frequencies missed the measured ones by 13% in the median and were mostly too high, most of all in the magnets Fe and FeSn, at 1.7 and 2.6 times the measured."}, "notes": ["BoltzTraP2 interpolated the bands from 1171 irreducible k-points. The sums over the Fermi surface are at 300 K, without spin–orbit coupling. The plasma frequency is Drude's, unscreened. All electrons are taken to have one mean free path λ, which isn't calculated. Correlations that make electrons heavier are left out.", "These are the figures of the magnetic order that is given, and can change much with that order."], "caution": "The crystal's structure or ground state is in some doubt; see the notes after the results.", "values": {"plasma_frequency_eV": 2.45, "rms_fermi_velocity_1e5_m_per_s": 2.26, "resistivity_times_mean_free_path_1e-16_ohm_m2": 21.9, "lowest_plasma_frequency_eV": 1.93, "highest_plasma_frequency_eV": 2.92, "resistivity_times_mean_free_path_along_best_axis_1e-16_ohm_m2": 15.2, "resistivity_times_mean_free_path_along_worst_axis_1e-16_ohm_m2": 34.6, "spin_polarisation_of_current_percent": 14}, "structure": {"cell": {"a": 13.296, "b": 3.105, "c": 6.167, "beta": 104.83}, "sites": [["Ti", "2a", 0, 0, 0], ["Ti", "4i", 0.3331, 0, 0.1782], ["Ti", "4i", 0.335, 0, 0.6469], ["Nb", "2c", 0, 0, 0.5], ["C", "4i", 0.1723, 0, 0.5949], ["C", "4i", 0.4966, 0, 0.2393]], "relaxed_in": "r²SCAN", "starting_structure": "a calculated one from the Alexandria database"}, "ground_state": {"method": "r²SCAN", "program": "dft", "energy_above_hull_meV_per_atom": 75, "magnetic_order": "ferromagnetic", "kind_of_order_is_decided_in_this_method": false}, "notes_on_the_results": {"notes": ["The plasma frequency is 2.92 eV along b, 2.40 at 15° from the normal to the ab plane and 1.93 at 15° from a, with a root mean square of 2.45.", "The resistivity times λ is 15.2 × 10⁻¹⁶ Ω m² along b, 23.6 at 19° from the normal to the ab plane and 34.6 at 19° from a, with a harmonic mean of 21.9.", "The mean plasma frequency is 1.85 eV for the majority spin and 1.61 eV for the minority spin, which add in squares. In these sums the two spins have 0.37 and 0.19 states per eV and atom, with root-mean-square velocities of 2.10 and 2.54 × 10⁵ m/s. With one relaxation time, the current's spin polarisation is 14%, in favour of the majority spin.", "The remaining notes are on the crystal's structure and ground state.", "The magnetic order is undecided, since the lowest states are too close to rank with confidence. DFT often gives a metal weak moments that the real one lacks, so this one's may not be real."]}, "run_times": {"this_property": ["r²SCAN single point with band energies, 6 runs (10 atoms, 756 k-points, spin-polarised): from 23 s (bands at 168 k-points) to 43 s (bands at 586 k-points) on 16 vCPUs (AMD EPYC), summing to 3.2 min.", "BoltzTraP2, band interpolation and Boltzmann transport, 3 runs (10 atoms, 9 bands): from 8 s (168 irreducible k-points) to 12 s (1,171 irreducible k-points) on 4 vCPUs (AMD EPYC), summing to 28 s.", "Together these used 53 vCPU-minutes."]}}